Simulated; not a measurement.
{"formula": "V2CuGa", "space_group": "Pmmm", "property": "relaxed structure and formation energy", "method": {"name": "r²SCAN", "program": "dft", "known_error": "On magnetic metals in our tests, it missed measured formation enthalpies by 0.08 eV per atom and volumes by 2% on average. Its competing phases and elements may have used any of our builds. Put on one zero, their energies agreed within 0.13 meV per atom in nine of ten, but about one magnetic run in fifty ended in another state."}, "notes": ["A learned potential took the relaxation's first steps, and DFT finished it. No distortion of lower symmetry was looked for, except any that an order of spins or orbitals brings, so the crystal may be unstable against one.", "The hull is built from a list of measured and predicted phases of these elements, in the same method. Most of those were relaxed by a learned potential and then loosely by DFT, which in a few left the potential's cell as it was.", "In our tests the cohesive energies of 22 transition metals missed by 0.4 eV per atom on average, and a compound carries its elements' errors in proportion.", "The states at the Fermi level are averaged over about 0.1 eV.", "The formation energy is relative to bcc V, fcc Cu and α-Ga.", "Our list of phases has no other structure of this formula, so none was compared.", "r²SCAN can give a metal moments that are too large, or that the real one lacks, and can choose the wrong order."], "structure": {"cell": {"a": 2.612, "b": 4.029, "c": 5.084}, "sites": [["V", "2q", 0, 0, 0.2469], ["Cu", "1f", 0.5, 0.5, 0], ["Ga", "1h", 0.5, 0.5, 0.5]], "relaxed_in": "r²SCAN", "before_relaxation": {"source": "a calculated one from the Alexandria database", "space_group": "Pmmm", "cell": {"a": 2.61, "b": 4.02, "c": 5.077}, "sites": [["V", "2q", 0, 0, 0.2466], ["Cu", "1f", 0.5, 0.5, 0], ["Ga", "1h", 0.5, 0.5, 0.5]]}}, "values": {"formation_energy_eV_per_atom": -0.183, "energy_above_hull_meV_per_atom": 37, "cohesive_energy_eV_per_atom": 4.2, "band_gap_eV": 0.0, "states_at_fermi_level_per_eV_per_atom": 0.46, "unenhanced_sommerfeld_coefficient_mJ_per_K2_per_mol_of_atoms": 1.09, "density_g_per_cm3": 7.3, "volume_Å3_per_atom": 13.37, "magnetic_order": "antiferromagnetic", "kind_of_order_is_decided_in_this_method": true, "net_moment_μB_per_formula_unit": 0.0, "dimensions_of_bonding": 3, "is_polar": false, "nearest_neighbours_Å": {"V–V": 2.51, "Cu–Ga": 2.54}, "neighbours": {"V": "4 V (1 at 2.51, 1 at 2.57 and 2 at 2.61 Å), 4 Cu at 2.71 Å and 4 Ga at 2.72 Å [cuboctahedron]", "Cu": "2 Ga at 2.54 Å, 2 Cu at 2.61 Å and 8 V at 2.71 Å [cuboctahedron]", "Ga": "2 Cu at 2.54 Å, 2 Ga at 2.61 Å and 8 V at 2.72 Å [cuboctahedron]"}, "lowest_mixture_of_other_formulas": [{"formula": "V3Ga", "space_group": "Fm-3m", "share_of_atoms": 0.667, "formation_energy_eV_per_atom": -0.278, "structure_is_from": "our own calculations"}, {"formula": "Cu3Ga", "space_group": "P6_3/mmc", "share_of_atoms": 0.333, "formation_energy_eV_per_atom": -0.105, "structure_is_from": "the Materials Project"}], "energy_above_that_mixture_meV_per_atom": 37}, "run_times": {"relaxation_and_ground_state": ["The learned potential PET-OMat, first guess at the structure, which DFT may not use (4 atoms): 12 s on 4 vCPUs (Intel Xeon).", "r²SCAN single point, 23 runs: from 9 s (4 atoms, 168 k-points, spin-polarised) to 72 s (8 atoms, 432 k-points, spin-polarised, light settings) on 4 vCPUs (Intel Xeon), summing to 11 min.", "r²SCAN single point, 2 runs (spin-polarised): 21 s (16 atoms, 216 k-points, light settings) and 35 s (8 atoms, 800 k-points) on 16 vCPUs (Intel Xeon).", "r²SCAN relaxation, 6 runs (spin-polarised): from 11 s (4 atoms, 700 k-points, 5 steps) to 62 s (4 atoms, 3,888 k-points, 6 steps) on 16 vCPUs (Intel Xeon), summing to 2.8 min.", "r²SCAN single point with band energies (8 atoms, 800 k-points, bands at 332 k-points, spin-polarised): 23 s on 16 vCPUs (Intel Xeon).", "Together these used 1.8 vCPU-hours."]}}